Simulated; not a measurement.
{"formula": "Cd2SbAt", "space_group": "I-42d", "property": "spin–orbit splittings at the band edges", "method": {"name": "r²SCAN with spin–orbit coupling", "program": "dft", "known_error": "In our tests on 11 semiconductors with no atom heavier than tellurium, r²SCAN's split-off energies were typically 5% under the measured ones (in Carrier and Wei, arXiv:cond-mat/0403409), while its gaps are usually too narrow, and its spin splittings have had only one test against measurement (Sakano et al., arXiv:1205.3005)."}, "notes": ["The bands, and so the gap, were made self-consistent with spin–orbit coupling, with no atom moved.", "The remaining notes are on the crystal's structure and ground state.", "Nearly all the compounds of At from which the hull is built are copies of like elements' compounds, so a missing competing phase is likelier than usual.", "Spin–orbit coupling, left out unless a result names it, is strong in At. In our r²SCAN tests it raised four astatides' formation energies by 0.2 eV per At atom, lowered KAtF₄'s by as much, and narrowed the astatides' gaps by up to 0.9 eV.", "The ground state's two gaps alone don't show whether spin–orbit coupling has inverted the bands.", "Without spin–orbit coupling, a narrow gap in r²SCAN+rVV10 of a compound of Sb, Te, Hg or Tl can be too wide as well as too narrow.", "With spin–orbit coupling a gap in r²SCAN+rVV10 is usually too narrow, unless the bands are inverted, so it needn't be nearer the real one than the gap without."], "caution": "Some of these results are doubtful; see the notes after them.", "values": {"r²SCAN_gap_without_the_coupling_eV": 0.75, "r²SCAN_gap_with_the_coupling_eV": 0.33, "valence_top_at": "Γ", "conduction_bottom_at": "Γ", "valence_spin_splitting_meV": 1, "valence_spin_splitting_coefficient_α_eV_Å": 0.23, "conduction_spin_splitting_meV": 1, "conduction_spin_splitting_coefficient_α_eV_Å": 0.22}, "structure": {"cell": {"a": 6.679, "c": 13.741}, "sites": [["Cd", "8d", 0.1956, 0.25, 0.125], ["Sb", "4a", 0, 0, 0], ["At", "4b", 0, 0, 0.5]], "relaxed_in": "r²SCAN+rVV10", "starting_structure": "a guess, made by putting other elements into another crystal's structure, with its cell estimated from like compounds, by learned potentials and a fit to DFT's volumes"}, "ground_state": {"method": "r²SCAN+rVV10", "program": "dft", "energy_above_hull_meV_per_atom": 40, "magnetic_order": "none"}, "notes_on_the_results": {"notes": ["In so narrow a gap the coupling may have inverted the bands, which this calculation doesn't check.", "Without the coupling, neither edge is a threefold level that lies clear of the other bands, so no split-off energy is given.", "Spins at the valence edge: the band's two branches lie within 1 meV of each other. Near Γ they part by 2αk, with a linear coefficient α of 0.23 eV Å across [0 0 1] and next to nothing along it. The two branches carry next to no spin.", "Spins at the conduction edge: the band's two branches lie within 1 meV of each other. Near Γ they part by 2αk, with a linear coefficient α of 0.22 eV Å across [0 0 1] and next to nothing along it. The spins turn the opposite way to k as k goes round the point, in Dresselhaus's pattern. Their component along any one axis makes up at most 50% of their squared length, with each direction of k weighted by its splitting squared. Rashba's pattern makes up 0% of the spins' squared length, with the same weights."]}, "run_times": {"this_property": ["r²SCAN single point, 2 runs (8 atoms): 14 s (32 k-points) and 41 s (147 k-points) on 4 vCPUs (Intel Xeon).", "r²SCAN single point with band energies, 2 runs (8 atoms, 75 k-points): 35 s (bands at 12 k-points) and 90 s (bands at 62 k-points) on 4 vCPUs (Intel Xeon).", "r²SCAN+SOC single point with band energies (8 atoms, 75 k-points, with a search for the band edges over many further k-points): 5.5 min on 16 vCPUs (Intel Xeon).", "Together these used 99 vCPU-minutes."]}}